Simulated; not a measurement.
{"formula": "BaLa2In2O7", "space_group": "P4_2/mnm", "property": "point defect", "of": {"defect": "Mg on La's site"}, "method": {"name": "r²SCAN supercell at one k-point, searched from several starting structures in PBEsol, corrected for its size, and set against HSE06's band edges", "program": "VASP 6.6.1, with our DFT code for the band edges and the permittivity, and pydefect 0.10.1 for the correction", "known_error": "Twenty-four acceptors' levels were 0.26 eV from measured ones on average, and mostly too deep, and localised holes were up to 0.8 eV too deep; formation energies were 0.5 eV off for Schottky and Frenkel pairs, nearly all in halides, and a like calculation of neutral oxygen vacancies was 0.8 eV off."}, "notes": ["Charges from +1 to −1 were calculated, in a supercell of 96 atoms whose images lie 8.4 Å apart. There, at one mean-value k-point, away from Γ, VASP relaxed eleven defect structures with PBEsol, and then, with r²SCAN, the best at each charge that the defect held. A relaxation stops, often at its first step in the second functional, once it is predicted to gain under 4 meV more in the first or 8 meV in the second, and that gain is counted. One that runs out of steps may have up to 50 meV left. The size correction (after Kumagai and Oba) uses a static permittivity of 22.", "The remaining notes are on the crystal's structure and ground state.", "The gap in r²SCAN is typically 20 to 30% too narrow, by our tests."], "caution": "Some of these results are doubtful; see the notes after them.", "values": {"host_band_gap_eV": 4.08, "stable_charges": [0, -1], "further_charges_may_be_stable": true, "transition_levels": [{"charges": "0/-1", "above_valence_band_eV": 0.65, "below_conduction_band_eV": 3.43, "kind": "hole localised at the defect"}], "formation_energy_with_fermi_level_at_valence_band_top_eV": {"+1": 2.77, "0": 2.3, "-1": 2.94}, "formation_energy_with_fermi_level_in_mid_gap_eV": 0.9, "growth_for_these_energies": {"favours_the_defect": "most", "chemical_potentials_from_elements_at_0_K_eV": {"Mg": -4.85, "La": -7.66}, "in_equilibrium_with": ["O₂ gas at 1000 K and 1 bar", "solid MgO from the Materials Project", "solid BaIn₂O₄ from OQMD"]}, "unpaired_electrons": {"0": 1, "-1": 0}, "capture_of_a_carrier": {"charge_before": 0, "captures": "electron", "zero_phonon_line_eV": 3.43, "relaxation_energy_eV": 1.12, "mean_phonon_energy_meV": 44, "huang_rhys_factor": 25.3, "classical_barrier_to_nonradiative_capture_eV": 1.2, "emission_peak_if_radiative_eV": 2.31, "emission_width_at_300_K_eV": 0.63}}, "structure": {"cell": {"a": 5.942, "c": 20.798}, "sites": [["Ba", "4f", 0.2421, 0.2421, 0], ["La", "8j", 0.2257, 0.2257, 0.1846], ["In", "8j", 0.2424, 0.2424, 0.3989], ["O", "4e", 0, 0, 0.0914], ["O", "4e", 0, 0, 0.3679], ["O", "4g", 0.2969, 0.7031, 0], ["O", "8h", 0, 0.5, 0.1131], ["O", "8j", 0.3136, 0.3136, 0.29]], "relaxed_in": "r²SCAN", "starting_structure": "a measured one from the Crystallography Open Database"}, "ground_state": {"method": "r²SCAN", "program": "our DFT code", "energy_above_hull_meV_per_atom": 0, "magnetic_order": "none"}, "notes_on_the_results": {"notes": ["Aligned by the mean electrostatic potential, HSE06's valence-band top lies 0.65 eV below r²SCAN's, and its conduction-band bottom 0.17 eV above r²SCAN's, whose gap is 3.27 eV with the supercell's settings. Unless it is said below, a deep level stays put while those edges move, so its depth changes by that edge's shift.", "At the level (0/−1) the hole is localised on a single O (one with 2 La and 1 Mg neighbours). Its energy is taken from the orbital that it empties, in the distorted cell with that orbital filled, since r²SCAN would spread it out, and moves with the valence-band top from r²SCAN to HSE06. It isn't known whether the defect can turn positive, since no starting structure put a second hole into the first one's distortion.", "At a charge of −1, it has 4 O at 2.01 to 2.08 Å, where La had 7 O at 2.31 to 2.71 Å (of which 3 O are now 3.39 to 3.75 Å away), and lies 0.7 Å off the site. At a charge of 0 the defect has the localised hole. 80% of its orbital is on one O, with 6% on another O nearby. The first O's bond to Mg, of 2.01 Å, hardly changes, and its 2 bonds to La, of 2.48 Å, lengthen by 0.17 Å.", "At a charge of +1 it or the atoms near it can rearrange, but the best such structure that was found misses being stable by 0.47 eV where it comes nearest: it has 6 O at 2.14 to 2.35 Å, where La had 7 O at 2.31 to 2.71 Å (of which 1 O is now 3.60 Å away), and lies 0.6 Å off the site, and one O atom has moved 1.3 Å towards the defect's site, and two O have formed a bond of 1.52 Å.", "At a charge of 0 the defect can capture an electron from the conduction-band bottom, which frees 3.43 eV. The atoms then move, by 3.9 amu^½ Å in mass-weighted distance, and give 1.12 eV to phonons, so the emission peaks at 2.31 eV. Of that relaxation, 0.20 eV is the correction for the cell's size, mostly for the ions' polarisation beyond it. The motion and its forces are only those within the cell. By the forces that set off that motion, the phonons' mean energy is 44 meV, and so the Huang–Rhys factor is 25. That makes the band 0.52 eV wide at half its height in the cold, and 0.63 eV at 300 K. The two states' parabolas cross 1.2 eV up, which is the classical barrier to capture without light. Any error in HSE06's gap passes into these energies. Stiff modes rule the phonons' mean energy, so the Huang–Rhys factor is a lower bound. In our tests in GaN, this method's emission peaks were 0.15 to 0.9 eV too low.", "By this method a hole also traps itself in the perfect crystal, by 0.32 eV, so no more than the rest of its depth binds it to the defect.", "O₂ is taken as no richer than at 1000 K and 1 bar, and all else is at 0 K. With the Fermi level less than 1.14 eV below the conduction-band bottom its energy is below zero, so it would form until it had pushed the Fermi level back.", "Only the nearest neighbours are listed, so longer bonds may be left out. HSE06 often makes so wide a gap too narrow, by a few tenths of an eV or, in the widest, by over 2 eV, so levels may lie further from one edge or both than is given, and one just inside the true gap may be missed. The edges' error also passes into the formation energies of charged states, and of those with a shallow or localised carrier."]}, "run_times": {"this_property": ["Our DFT code, r²SCAN single point (48 atoms, 16 k-points): 24 s on 4 vCPUs (AMD EPYC).", "Our DFT code, HSE06 single point with band energies (48 atoms, 16 k-points, bands at 1 k-point): 5.1 min on 32 vCPUs (AMD EPYC).", "Our DFT code, r²SCAN single point with band energies (48 atoms, 36 k-points, bands at 4 k-points): 16 s on 16 vCPUs (AMD EPYC).", "Our DFT code, r²SCAN DFPT Γ-point phonons, permittivity and Born charges with their ground state (48 atoms, 16 k-points, further k-points of its own for the field's response): 3.8 min on 16 vCPUs (AMD EPYC).", "pydefect, finite-size charge corrections, 18 runs: 2 to 6 s each on 4 vCPUs, summing to 54 s.", "Its runs, timed or not, include those on the perfect crystal, and any on an element, but not those behind its hull of competing phases."]}}